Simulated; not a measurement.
{"formula": "ZrTi2Ga5", "space_group": "I4/mmm", "property": "orbital make-up of the electronic states", "method": {"name": "r²SCAN, with Löwdin's projections of the states", "program": "our DFT code", "known_error": "In our tests on 61 crystals, our DFT code and VASP agreed within 0.05 eV on a centre and 1 point on a share nine times in ten, but another choice of orbitals often changes a share by 10 to 60% of itself, and typically moves a centre by 0.1 eV, or by 0.3 for an early metal's d and 0.7 for a metal's p."}, "notes": ["Our DFT code projects the states on free atoms' orbitals, made orthogonal by Löwdin's method, and our own script averages over energy, so counts and shares are approximate.", "A shell's centre is the mean energy of the middle 80% of its filled states, over all its element's atoms, and its marks are the means around their 10% and 90% points. Its count includes its share of the bonds, so a formally empty shell has one too.", "Energies are from the Fermi level, and states are counted down to −17 eV. A shell may have gaps between its marks, so its centre is a mean and needn't be a level. Weight in a distant band can pull a mark far out, and the centre too.", "Densities of states are of both spins, and are converged to about 5%, except beside narrow peaks and in dips. Those at the Fermi level are averaged over about 0.1 eV, so beside a steep edge they take in its tail.", "The rest of the states lies in shells that aren't named, such as most elements' outer s, or in no orbital, as between the atoms. Most metals' empty p shells aren't projected on, so their neighbours' counts and shares take in part of that weight."], "values": {"filled_shells": {"Zr 4d": {"electrons_per_atom": 3.3, "centre_eV": -2.56, "lower_mark_eV": -6.7, "upper_mark_eV": -0.7}, "Ti 3d": {"electrons_per_atom": 3.0, "centre_eV": -1.54, "lower_mark_eV": -4.7, "upper_mark_eV": -0.3}, "Ga 4s": {"electrons_per_atom": 1.1, "centre_eV": -6.79, "lower_mark_eV": -9.9, "upper_mark_eV": -3.0}, "Ga 4p": {"electrons_per_atom": 2.2, "centre_eV": -3.63, "lower_mark_eV": -8.3, "upper_mark_eV": -1.2}}, "states_at_the_fermi_level_per_eV_per_atom": 0.43, "mean_states_per_eV_per_atom_in_ranges_from_the_fermi_level": {"−1.5 to 0 eV": 0.52, "−0.3 to 0 eV": 0.46, "0 to 0.3 eV": 0.36, "0 to 1.5 eV": 0.48}, "shares_at_the_fermi_level_percent": {"Ti 3d": 59, "Ga 4p": 21, "Zr 4d": 13, "Ga 4s": 3, "the rest": 4}, "states_at_the_fermi_level_per_eV_per_atom_of_its_element": {"Zr 4d": 0.44, "Ti 3d": 1.01, "Ga 4s": 0.022, "Ga 4p": 0.14}}, "structure": {"cell": {"a": 3.964, "c": 16.522}, "sites": [["Zr", "2a", 0, 0, 0], ["Ti", "4e", 0, 0, 0.2427], ["Ga", "2b", 0, 0, 0.5], ["Ga", "8g", 0, 0.5, 0.1321]], "relaxed_in": "r²SCAN", "starting_structure": "a calculated one from the Alexandria database"}, "ground_state": {"method": "r²SCAN", "program": "our DFT code", "energy_above_hull_meV_per_atom": 17, "magnetic_order": "none"}, "notes_on_the_results": {"notes": ["Within 1.5 eV of the Fermi level the density of states, per eV and atom and averaged over about 0.1 eV, is highest (0.85) at the upper end of that range. Within 1.5 eV of the Fermi level it is lowest (0.32) at +0.30 eV."]}, "run_times": {"this_property": ["Our DFT code, r²SCAN single point with density of states (8 atoms, 9×9×9 k-mesh, 17×17×17 k-mesh for the density of states): 24 s on 16 vCPUs (AMD EPYC)."]}}